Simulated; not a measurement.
{"formula": "Gd", "space_group": "R-3m", "property": "orbital make-up of the electronic states", "method": {"name": "r²SCAN, with Löwdin's projections of the states", "program": "our DFT code", "known_error": "In our tests on 61 crystals, our DFT code and VASP agreed within 0.05 eV on a centre and 1 point on a share nine times in ten, but another choice of orbitals often changes a share by 10 to 60% of itself, and typically moves a centre by 0.1 eV, or by 0.3 for an early metal's d and 0.7 for a metal's p."}, "notes": ["Our DFT code projects the states on free atoms' orbitals, made orthogonal by Löwdin's method, and our own script averages over energy, so counts and shares are approximate.", "A shell's centre is the mean energy of the middle 80% of its filled states, over all its element's atoms, and its marks are the means around their 10% and 90% points. Its count includes its share of the bonds, so a formally empty shell has one too.", "r²SCAN puts Gd's filled 4f states about 3 eV too high, and its empty ones too low.", "Energies are from the Fermi level, and states are counted down to −12 eV, or −17 for Gd 5d. A shell may have gaps between its marks, so its centre is a mean and needn't be a level. Weight in a distant band can pull a mark far out, and the centre too.", "Densities of states are of both spins, and are converged to about 5%, except beside narrow peaks and in dips. Those at the Fermi level are averaged over about 0.1 eV, so beside a steep edge they take in its tail.", "The rest of the states lies in shells that aren't named, such as most elements' outer s, or in no orbital, as between the atoms. Most metals' empty p shells aren't projected on, so their neighbours' counts and shares take in part of that weight.", "The d shell of Gd is wide enough to take in part of the neighbours' states, so its weight in the filled states and at the Fermi level can be too high.", "These states are calculated without spin–orbit coupling, which would split Gd 4f.", "The remaining notes are on the crystal's structure and ground state.", "A real form can lie above another if it is made at high pressure or temperature. DFT can also misrank two forms, as r²SCAN puts rutile above anatase, and hcp Co above bcc.", "r²SCAN can choose the wrong magnetic order in a metal."], "caution": "The crystal's structure or ground state is in some doubt; see the notes after the results.", "structure": {"cell": {"a": 3.665, "c": 26.536}, "sites": [["Gd", "3a", 0, 0, 0], ["Gd", "6c", 0, 0, 0.2231]], "relaxed_in": "r²SCAN", "starting_structure": "a calculated one from the Materials Project"}, "values": {"filled_shells": {"Gd 5d": {"electrons_per_atom": 2.1, "centre_eV": -1.13, "lower_mark_eV": -2.4, "upper_mark_eV": -0.3}, "Gd 4f": {"electrons_per_atom": 7.0, "centre_eV": -5.74, "lower_mark_eV": -5.8, "upper_mark_eV": -5.7}}, "states_at_the_fermi_level_per_eV_per_atom": 0.75, "mean_states_per_eV_per_atom_in_ranges_from_the_fermi_level": {"−1.5 to 0 eV": 1.19, "−0.3 to 0 eV": 0.7, "0 to 0.3 eV": 1.01, "0 to 1.5 eV": 3.93}, "shares_at_the_fermi_level_percent": {"Gd 5d": 86, "Gd 4f": 3, "the rest": 11}, "states_at_the_fermi_level_per_eV_per_atom_of_its_element": {"Gd 5d": 0.64, "Gd 4f": 0.019}}, "ground_state": {"method": "r²SCAN", "program": "our DFT code", "energy_above_hull_meV_per_atom": 21, "magnetic_order": "antiferromagnetic"}, "notes_on_the_results": {"notes": ["Within 1.5 eV of the Fermi level the density of states, per eV and atom and averaged over about 0.1 eV, is highest (18.96) at the upper end of that range. Within 1.5 eV of the Fermi level it is lowest (0.65) at −0.15 eV.", "The remaining notes are on the crystal's structure and ground state.", "Another structure of this formula, a measured one (COD 9010991) in space group P6_3/mmc, lies 21 meV per atom below the crystal.", "A non-collinear magnetic order, of which none was calculated, is likely to be lower."]}, "run_times": {"this_property": ["Our DFT code, r²SCAN single point with density of states (6 atoms, 11×11×11 k-mesh, 21×21×21 k-mesh for the density of states, spin-polarised): 2.8 min on 16 vCPUs (AMD EPYC)."]}}